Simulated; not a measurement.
{"formula": "Hf2Pd2InBi", "space_group": "I-42d", "property": "refractive index and optical absorption", "method": {"name": "r²SCAN with spin–orbit coupling, by independent particles, with the shift that would give HSE06's gap without the coupling, and without excitons, local fields or phonons", "program": "dft", "known_error": "In our tests it missed 15 measured gaps of compounds of Tl, Pb or Bi by 0.4 eV on average, mostly too low, and eight refractive indices were 4% too high."}, "notes": ["Each transition is smeared by 0.1 eV, which limits how well an onset is placed.", "The onsets share the error of HSE06's gap. In our tests on nine compounds of Pd, Pt or Ir without moments, none an oxide, fluoride or chloride, HSE06 missed the measured gap by 0.3 eV on average, either way.", "The remaining notes are on the crystal's structure and ground state.", "Without spin–orbit coupling, the gap in r²SCAN of a compound of Pb, Bi or Po can be far wider than the real one, as it is in PbTe and Bi₂Te₃."], "structure": {"cell": {"a": 6.383, "c": 12.807}, "sites": [["Hf", "8c", 0, 0, 0.2441], ["Pd", "8d", 0.2478, 0.25, 0.125], ["In", "4a", 0, 0, 0], ["Bi", "4b", 0, 0, 0.5]], "relaxed_in": "r²SCAN", "starting_structure": "a calculated one from the Open Quantum Materials Database"}, "values": {"refractive_index_at_long_wavelengths": 4.49, "electronic_permittivity": 20.2, "refractive_index_at_589_nm": 4.87, "refractive_index_at_589_nm_by_polarisation": {"across c": 4.8, "along c": 5.01}, "birefringence_at_long_wavelengths": 0.035, "birefringence_at_589_nm": 0.216, "abbe_number": null, "onset_of_direct_absorption_at_1_per_μm_eV": 0.96, "onset_above_band_gap_eV": 0.51, "onset_of_direct_absorption_at_10_per_μm_eV": 1.33, "direct_absorption_at_589_nm_per_μm": 48, "efficiency_of_an_ideal_solar_cell_0.5_μm_thick_by_direct_absorption_percent": 9.0}, "ground_state": {"method": "r²SCAN", "program": "dft", "energy_above_hull_meV_per_atom": 0, "magnetic_order": "none"}, "notes_on_the_results": {"notes": ["Every transition is moved up by 0.07 eV, which without the coupling would make the least direct gap 0.46 eV, as in HSE06. The coupling leaves r²SCAN's least direct gap as it is. It narrows r²SCAN's band gap by 0.01 eV, and the same change turns the 0.46 eV in HSE06 into 0.45 eV.", "Direct absorption that is under 1 per μm, but can still matter in a thick piece, begins at the least direct gap of 0.46 eV.", "The polarisations' onsets lie close together: their spread, from where one reaches 1 per μm to where all do, is 0.04 eV.", "Up to 7 eV, the mean ε₂, smoothed by 0.1 eV, has a peak of 23 at 2.5 eV.", "Light of 589 nm lies above the direct gap, so the index there is the real part of a complex one, which we haven't tested and which can change fast with the wavelength. The mean index doesn't rise from 656 nm to 486, where it is 5.10 and 4.24, so it has no Abbe number.", "Sunlight (AM1.5G) offers 66.8 mA/cm² above the band gap of 0.45 eV, of which a film 500 nm thick on a mirror, with no reflection at its front, absorbs 50.4. With only the radiative loss of a perfect absorber with that gap, a film's efficiency would be 9.0%.", "Without the coupling, by the same functional and shift, absorption would reach 1 per μm at 0.98 eV, which is 0.52 eV above its band gap of 0.46 eV; at 589 nm the absorption would be 48 per μm and the index 4.94; a film's efficiency would be 9.0%."]}, "run_times": {"this_property": ["r²SCAN single point (12 atoms, 32 k-points): 12 s on 4 vCPUs (AMD EPYC).", "HSE06 single point with band energies (12 atoms, 75 k-points, bands at 2 k-points): 46 s on 16 vCPUs (AMD EPYC).", "r²SCAN+SOC single point with band energies (12 atoms, 75 k-points, with a search for the band edges over many further k-points): 29 s on 16 vCPUs (AMD EPYC).", "r²SCAN+SOC ground state and band symmetries (12 atoms, 4×4×4 k-mesh): 86 s on 16 vCPUs (AMD EPYC).", "r²SCAN+SOC single point with independent-particle optics (12 atoms, 147 k-points, 3,969-point k-mesh for the optics, 412 bands): 18 min on 16 vCPUs (AMD EPYC).", "r²SCAN single point with independent-particle optics (12 atoms, 147 k-points, 3,969-point k-mesh for the optics, 206 bands): 2.9 min on 16 vCPUs (AMD EPYC).", "r²SCAN single point with independent-particle optics (12 atoms, 147 k-points, 206 bands, k·p interpolation between the k-points): 2.5 min on 4 vCPUs (AMD EPYC).", "Together these used 6.5 vCPU-hours."]}}